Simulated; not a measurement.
{"formula": "Sc2MnIr5B2", "space_group": "P4/mbm", "property": "relaxed structure and formation energy", "method": {"name": "r²SCAN", "program": "our DFT code", "known_error": "On magnetic metals in our tests, it missed measured formation enthalpies by 0.08 eV per atom and volumes by 2% on average. Its competing phases and elements may have used any of our builds. Put on one zero, their energies agreed within 0.13 meV per atom in nine of ten, but about one magnetic run in fifty ended in another state."}, "notes": ["A learned potential took the relaxation's first steps, and DFT finished it. No distortion of lower symmetry was looked for, except any that an order of spins or orbitals brings, so the crystal may be unstable against one.", "The values with spin–orbit coupling rest on a further run, with no atom moved and the spins started along c. All the others leave it out. In our tests on six compounds, our DFT code and VASP differed by 0.01 eV per atom on average in the coupling's effect on the formation energy.", "The hull is built from a list of measured and predicted phases of these elements, in the same method. Most of those were relaxed by a learned potential and then loosely by DFT, which in a few left the potential's cell as it was.", "In our tests the cohesive energies of 22 transition metals missed by 0.4 eV per atom on average, and a compound carries its elements' errors in proportion.", "The states at the Fermi level are averaged over about 0.1 eV.", "A label such as Ir1 counts that element's sites, in the structure's order.", "Our list of phases has no other structure of this formula, so none was compared.", "The relaxed crystal is itself among the listed phases, one from the Materials Project.", "r²SCAN can give a metal moments that are too large, or that the real one lacks, and can choose the wrong order."], "structure": {"cell": {"a": 9.395, "c": 3.038}, "sites": [["Sc", "4g", 0.1765, 0.6765, 0], ["Mn", "2a", 0, 0, 0], ["Ir", "2c", 0, 0.5, 0.5], ["Ir", "8j", 0.0702, 0.2179, 0.5], ["B", "4g", 0.3754, 0.8754, 0]], "relaxed_in": "r²SCAN", "before_relaxation": {"source": "a calculated one from the Materials Project", "space_group": "P4/mbm", "cell": {"a": 9.425, "c": 3.063}, "sites": [["Sc", "4g", 0.1756, 0.6756, 0], ["Mn", "2a", 0, 0, 0], ["Ir", "2c", 0, 0.5, 0.5], ["Ir", "8j", 0.0708, 0.2164, 0.5], ["B", "4g", 0.3747, 0.8747, 0]]}}, "values": {"formation_energy_eV_per_atom": -0.861, "energy_above_hull_meV_per_atom": 0, "cohesive_energy_eV_per_atom": 6.79, "band_gap_eV": 0.0, "states_at_fermi_level_per_eV_per_atom": 0.28, "unenhanced_sommerfeld_coefficient_mJ_per_K2_per_mol_of_atoms": 0.66, "density_g_per_cm3": 13.97, "volume_Å3_per_atom": 13.41, "magnetic_order": "antiferromagnetic", "kind_of_order_is_decided_in_this_method": true, "net_moment_μB_per_formula_unit": 0.0, "formation_energy_with_spin_orbit_eV_per_atom": -0.842, "band_gap_with_spin_orbit_eV": 0.0, "states_at_fermi_level_with_spin_orbit_per_eV_per_atom": 0.29, "dimensions_of_bonding": 3, "is_polar": false, "nearest_neighbours_Å": {"Ir–B": 2.18, "Mn–Ir": 2.63, "Sc–B": 2.64}, "neighbours": {"Sc": "3 B (1 at 2.64 and 2 at 2.87 Å), 10 Ir (2 at 2.79, 4 at 2.85 and 4 at 2.94 Å) and 2 Sc at 3.04 Å", "Mn": "8 Ir at 2.63 Å and 2 Mn at 3.04 Å", "Ir1": "4 B at 2.25 Å, 6 Ir (4 at 2.73 and 2 at 3.04 Å) and 4 Sc at 2.79 Å", "Ir2": "2 B at 2.18 Å (88° apart), 2 Mn at 2.63 Å, 6 Ir (1 at 2.73, 1 at 2.81 and 4 at 3.04 Å) and 4 Sc (2 at 2.85 and 2 at 2.94 Å)", "B": "6 Ir (4 at 2.18 and 2 at 2.25 Å) and 3 Sc (1 at 2.64 and 2 at 2.87 Å)"}, "shortest_distances_of_other_pairs_Å": {"Sc–Mn": 3.46}, "lowest_mixture_of_other_formulas": [{"formula": "Sc2Ir5B3", "space_group": "P4/mbm", "share_of_atoms": 0.4, "formation_energy_eV_per_atom": -0.839, "structure_is_from": "our own calculations"}, {"formula": "Sc3Ir5B2", "space_group": "P4/mbm", "share_of_atoms": 0.4, "formation_energy_eV_per_atom": -0.961, "structure_is_from": "the Materials Project"}, {"formula": "MnIr", "space_group": "P4/mmm", "share_of_atoms": 0.2, "formation_energy_eV_per_atom": -0.471, "structure_is_by_analogy": true}], "energy_above_that_mixture_meV_per_atom": -47}, "measured": ["Measured: saturation moment per atom 0.12 μB (approximate)."], "notes_on_the_results": {"notes": ["The formation energy is relative to hcp Sc (ferromagnetic in r²SCAN, unlike the real metal; the moments lower that metal by about 40 meV per Sc atom), antiferromagnetic δ-Mn (lower in r²SCAN than its usual form), fcc Ir and α-rhombohedral B.", "Its electrons could fill whole bands, but these overlap the next by at least 1.24 eV."]}, "run_times": {"relaxation_and_ground_state": ["The learned potential PET-OMat, first guess at the structure, which DFT may not use (20 atoms): 8 s on 4 vCPUs (AMD EPYC).", "Our DFT code, r²SCAN single point (20 atoms, 32 k-points, spin-polarised): 16 s on 4 vCPUs (AMD EPYC).", "Our DFT code, r²SCAN single point, 13 runs (spin-polarised): from 9 s (20 atoms, 162 k-points, light settings) to 1.7 min (40 atoms, 162 k-points, light settings) on 16 vCPUs, summing to 7.5 min.", "Our DFT code, r²SCAN relaxation, 3 runs (20 atoms, spin-polarised): from 38 s (144 k-points, 5 steps) to 42 s (324 k-points, 4 steps) on 16 vCPUs (Intel Xeon), summing to 2.0 min.", "Our DFT code, r²SCAN single point with band energies (20 atoms, 324 k-points, bands at 132 k-points, spin-polarised): 58 s on 16 vCPUs (Intel Xeon).", "Our DFT code, r²SCAN single point with density of states (20 atoms, 90 k-points, 720-point k-mesh for the density of states, spin-polarised): 48 s on 16 vCPUs (Intel Xeon).", "Our DFT code, r²SCAN+SOC single point with density of states (20 atoms, 90 k-points, 720-point k-mesh for the density of states): 86 s on 16 vCPUs (Intel Xeon).", "Together these used 3.4 vCPU-hours."]}}